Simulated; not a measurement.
{"property": "core-level binding energies and their shifts (XPS)", "surface": "amorphous SiO₂ with 4.1 OH per nm²", "species": "What this step leaves on the surface.", "step": "Later ligand exchange, on amorphous SiO₂ with 4.1 OH per nm²: first GaMe₃ binds at O–H and loses Me as CH₄; and in this step the grafted group loses Me as CH₄ to another O–H", "equation": "O–H* + O–GaMe₂* → (O)₂GaMe* + CH₄", "notation": "A star marks what is bound to the surface. The atoms before a grafted atom count the surface's hydrogens that its ligands have taken, and it may be bonded to more. Me is methyl.", "molecules": ["GaMe₃, trimethylgallium (TMGa)", "CH₄, methane"], "structure_from": "r²SCAN+rVV10 in our DFT code relaxed it, after a search with a learned potential. In that functional the step's energy is -0.15 eV, where a negative one is downhill. That doesn't show that the step occurs, and the product may have lower forms.", "series": ["Core levels after a step on several surfaces: first GaMe₃ binds at X–H and loses Me as CH₄; and in this step the grafted group loses Me as CH₄ to another X–H, changing the surface", "Core levels after a step on amorphous SiO₂ with 4.1 OH per nm²: first MMe₃ binds at O–H and loses Me as CH₄; and in this step the grafted group loses Me as CH₄ to another O–H, changing the central atom M", "Core levels after a step on amorphous SiO₂ with 4.1 OH per nm²: first GaL₃ binds at O–H and loses L as HL; and in this step the grafted group loses L as HL to another O–H, changing the ligand L", "Core levels after a step on amorphous SiO₂ with 4.1 OH per nm²: GaMe₃ loses one Me after another, the first as it arrives from the gas, changing the number of ligands already lost"], "slab": "The slab was cut from a glass that the learned potential PET-MAD-S 1.6 quenched from the melt, and that r²SCAN+rVV10 relaxed to zero stress. Its lower part is held, and the cut bonds there are capped with H or OH. That potential chose which silanols to condense, and annealed the top, and r²SCAN+rVV10 then chose among several forms. Here its cell has 60 O, 29 Si, 13 H, Ga and C in all, on 1.45 nm², which makes 0.69 of the added species per nm². This is one patch of 1.5 nm² of one glass, whose sites differ from each other and from other patches'. It has strained small rings, and hollows about 5 Å deep. The clean face is metastable, as a rearranged form of a slab of 101 atoms lies about 1.6 eV lower in r²SCAN+rVV10.", "definition": "A binding energy is the energy that takes one electron out of that atom's core shell, with the other electrons relaxed and the nuclei held, as in the main line of an X-ray photoelectron spectrum (XPS). It counts from the clean face's vacuum level, with the substrate's own lines held where they are on the clean face, as spectra are aligned in practice. A measured spectrum counts from the sample's Fermi level, and so lies several eV lower, so it's the distances between the lines here, the substrate's included, that compare with one. A shift is this line less the other, so that a positive one is a higher binding energy. Its initial-state part is the change in the depth of the shell's Kohn–Sham level without a hole, and its final-state part is the rest, which is negative where the hole is better screened. Satellites, multiplets and vibrations are left out.", "method": "Plane-wave PAW DFT in VASP 6.6.1, in r²SCAN, HSE06 and PBEsol, all on that one structure, with a cutoff of 450 eV, real-space projectors, Gaussian smearing of 0.05 eV, the Γ point, and the Coulomb kernel cut off across the vacuum. The PAW files are O, Si_GW, H, Ga_d and C. Each energy is the difference of two self-consistent total energies, with and without the hole (ΔSCF). The hole is spherical and has no spin, and the rest of the core is frozen. The runs have no spin. The electron leaves the slab. Our own classical correction turns the thin slab, with a hole in every cell, into a thick solid with one hole. It treats the hole as a charge in a layered dielectric (after Komsa and Pasquarello, Phys. Rev. Lett. 110, 095505, 2013), whose permittivity is the slab's own answer to a field in r²SCAN. With a hole the bands' fillings are held, with few or no empty bands, so VASP's warnings of too few bands and of their order are expected. The energy is minimised until a step gains under 3 meV, or for at most 16 steps (twice, if those still gain over 30), in PBEsol from the ground state's orbitals, and then in each other functional from the last one's. That aims at the state which grows out of the ground state, though where the hole pulls an empty level down, electrons can drift into it. Charges are Bader's, from critic2, and count the hole's own. They're only a rough guide to a shift, since a hole makes its atom's basin swell, and the border between two atoms of one element moves easily. So a species' gain of Bader electrons overstates what the hole draws from the slab, most of all where its atom is bonded to the surface. A bond here is a distance within about 0.4 Å of the sum of two covalent radii.", "scale": "The calculation gives only differences, so each functional is made to match one measured line of each element, which no shift depends on: Ga 2p3/2 at 1116.4 eV from the Fermi level in gallium (as given by the X-Ray Data Booklet), with HSE06 made to match r²SCAN on GaMe3 gas instead; C 1s at 290.84 eV in CH4 gas (as given by Wang and Chong, 2025); O 1s at 539.9 eV in H2O gas (as given by Ozaki et al., 2016); Si 2p3/2 at 107.1 eV in SiH4 gas (our estimate from the 107.3 eV that Ozaki et al., 2016 give for Si 2p, which we take for the doublet's centre). ", "known_errors": "Our lab check was on OH, water and small molecules on oxides, half of them on TiO₂. r²SCAN missed 14 measured shifts between two lines of one element in one sample by 0.30 eV on average, or 11% of their mean size (HSE06 by 0.31 eV and PBEsol by 0.29 eV), and by 1.1 at most, and had the right sign in 14 of the 14 of 0.2 eV or more. It missed 4 distances between lines of unlike elements by 0.34 eV on average, or 0.16% (HSE06 by 0.26 eV and PBEsol by 0.53 eV), and by 0.5 at most. That met our own marks. It had no case like this one, with such a species on this sort of substrate, so these values' errors may be larger. The scale of Ga is set in a metallic crystal, and carries over to other materials less well. On such scales r²SCAN's binding energies of gases were off from measurements by -0.1 to +0.1 eV for Sn, -1.2 to -0.3 eV for Ti, -1.1 to -0.3 eV for Cr, +0.3 to +0.4 eV for Fe and +0.2 to +0.9 eV for Co (at most 0.3%), and no other element was tested. A distance between such a line and another element's has that error too, and shifts between like compounds should be surer. On the molecules by which we chose the PAW files, r²SCAN's shifts differed on average from those of all-electron PySCF, whose whole core relaxes, by 0.04 eV for Ga (2%; 4 molecules; 0.29 eV in the final-state part alone), 0.05 eV for C (1%; 10 molecules; 0.03 eV in the final-state part alone), 0.03 eV for O (2%; 8 molecules; 0.05 eV in the final-state part alone) and 0.18 eV for Si (7%; 6 molecules; 0.11 eV in the final-state part alone). In tests on a few insulators and semiconductors, a line moved by 0.03 eV on average and 0.16 at most with the holes twice as far apart, at the same coverage (21 holes, in PBEsol); by 0.03 eV on average and 0.10 at most with a thicker slab (9 holes, in PBEsol); by 0.01 eV on average and 0.08 at most with a finer k-mesh (15 holes, in PBEsol); by 0.03 eV on average and 0.13 at most with a cutoff of 600 eV and exact projectors (9 holes, in r²SCAN). Between our thin slabs of one compound, the distance of the substrate's own lines from each other varies by up to about 0.4 eV (0.7 in SrTiO₃). No shift of a surface species from a free molecule was checked against measurements, and such a one also has the error of the face's vacuum level. The lines are for this coverage, and include the field of the species in the other cells. In three PBEsol tests outside metals, a quarter of the coverage moved a line by 0.14 to 0.37 eV, or 14 to 27% of the species' change to the vacuum level. A line also depends on its structure: bonds 0.02 Å shorter moved one molecule's Hf 4f by 0.22 eV.", "substrate": {"about": "Its own lines are of a hole on one atom near the clean slab's middle, which is only 5 Å under its outermost atoms, moved by their initial-state shifts to the mean of that element's atoms there.", "binding_energy_eV": {"Si 2p3/2": {"r²SCAN": 108.86, "HSE06": 108.91, "PBEsol": 108.59}, "O 1s": {"r²SCAN": 538.2, "HSE06": 538.17, "PBEsol": 538.16}}, "standard_deviation_of_those_atoms'_levels_in_r²SCAN_eV": {"Si": 0.18, "O": 0.16}, "electronic_permittivity_in_the_slab's_middle_in_r²SCAN": 2.3, "change_of_the_vacuum_level_from_the_clean_face's_in_r²SCAN_eV": -0.38}, "lines": [{"line": "Ga 2p3/2", "atom": "Ga1", "which_is": "Ga in CH3Ga, bonded to C, and to 2 O of the surface", "atoms_like_it_with_itself": 1, "bond_lengths_ang": {"C": [1.92], "surface O": [1.76, 1.78]}, "height_over_the_clean_face's_outermost_heavy_atom_ang": -0.7, "binding_energy_eV": {"r²SCAN": 1124.26, "HSE06": 1124.35, "PBEsol": 1124.05}, "shifts": [{"from": "free GaMe3's Ga bonded to 3 C", "eV": {"r²SCAN": 1.1, "HSE06": 1.19, "PBEsol": 0.98}, "initial-state_part_in_r²SCAN_eV": 1.4, "final-state_part_in_r²SCAN_eV": -0.3}], "in_r²SCAN": {"bader_charge_without_and_with_the_hole_e": [1.68, 2.03], "species'_gain_of_bader_electrons_with_the_hole": 0.37, "correction_for_the_hole's_images_already_included_eV": 2.27}}, {"line": "C 1s", "atom": "C2", "which_is": "C in CH3Ga, bonded to 3 H and Ga", "atoms_like_it_with_itself": 1, "bond_lengths_ang": {"H": [1.09, 1.09, 1.09], "Ga": [1.92]}, "height_over_the_clean_face's_outermost_heavy_atom_ang": 0.8, "binding_energy_eV": {"r²SCAN": 290.37, "HSE06": 290.4, "PBEsol": 290.41}, "shifts": [{"from": "free GaMe3's C bonded to 3 H and Ga", "eV": {"r²SCAN": 0.8, "HSE06": 0.81, "PBEsol": 0.73}, "initial-state_part_in_r²SCAN_eV": 1.5, "final-state_part_in_r²SCAN_eV": -0.7}], "in_r²SCAN": {"bader_charge_without_and_with_the_hole_e": [-0.4, -1.21], "species'_gain_of_bader_electrons_with_the_hole": 0.21, "correction_for_the_hole's_images_already_included_eV": 2.39}}, {"line": "O 1s", "atom": "O3", "which_is": "surface O bonded to Si, and to Ga of the species", "atoms_like_it_with_itself": 2, "bond_lengths_ang": {"Si": [1.58], "species Ga": [1.76]}, "height_over_the_clean_face's_outermost_heavy_atom_ang": -1.2, "binding_energy_eV": {"r²SCAN": 537.05, "HSE06": 537.01, "PBEsol": 537.09}, "shifts": [{"from": "the substrate's own line", "eV": {"r²SCAN": -1.16, "HSE06": -1.16, "PBEsol": -1.07}, "initial-state_part_in_r²SCAN_eV": -0.86, "final-state_part_in_r²SCAN_eV": -0.3}], "in_r²SCAN": {"bader_charge_without_and_with_the_hole_e": [-1.48, -0.83], "range_of_the_like_atoms'_initial-state_shifts_from_this_one_eV": [0.0, 0.19], "correction_for_the_hole's_images_already_included_eV": 2.22}}], "agreement_of_the_functionals": {"shifts_whose_sign_they_agree_on": 3, "shifts_whose_sign_they_disagree_on": 0, "their_mean_span": "0.12 eV, or 12% of the shifts' mean size"}, "clean_face's_top_atoms'_binding_energies_in_r²SCAN_eV": ["O bonded to H and Si, 0.0 Å deep: 537.80", "O bonded to H and Si, 0.4 Å deep: 538.92", "O bonded to 2 Si, 2.8 Å deep: 538.15"], "structure": {"about": "In Å, with z along the outward normal. The atoms with lines are numbered, and the rest of the species and the slab's nearest atoms follow.", "cell_ang": [[12.048, 0.0, 0.0], [-0.184, 12.041, 0.0], [0.0, 0.0, 22.0]], "atoms": ["Ga1 0.00 0.00 0.00", "C2 1.16 0.38 1.48", "O3 -1.43 0.89 -0.51", "H 0.86 1.29 1.98", "H 1.11 -0.46 2.18", "H 2.19 0.48 1.13", "Si -2.64 1.74 -1.07", "O -0.10 -1.59 -0.81", "O -4.04 1.12 -0.53", "O -2.58 3.28 -0.56", "O -2.70 1.71 -2.73", "O 1.76 1.60 -1.57", "O 2.44 3.23 0.33", "H 2.10 3.74 1.07", "O -0.02 3.47 -0.63", "O -0.41 0.67 -3.38", "O 3.55 -2.04 -0.12", "Si -0.06 -3.17 -0.83", "Si -1.45 1.83 -3.76", "Si 1.51 3.13 -0.99", "Si -1.39 4.37 -0.65", "O 3.64 -0.32 -2.03"]}, "run_times": ["the ground state of a slab in VASP, in PBEsol and then r²SCAN and then HSE06, with its answer to a field (104 atoms): 1,548 s on 16 vCPUs (AMD EPYC).", "a core hole of a slab in VASP, in PBEsol and then r²SCAN and then HSE06, 3 runs (104 atoms): 494 to 654 s each on 16 vCPUs (AMD EPYC, Intel Xeon)."]}